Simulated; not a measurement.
{"series": "Ions by the loss of Br from CFBrₙ, in the gas", "what_changes": "the number of Br ligands, n", "about": "These values are gathered from the members' own records, and the series may have further members that aren't given here. A pair of members is compared in the methods that have both. The methods disagree on it if two put it in opposite orders, each by more than any stated margin, and it's otherwise too close to tell if one is within that margin. Signs are counted likewise. A percentage is null where the mean size is within the margin. Agreement between methods doesn't show that they're right.", "quantities": [{"quantity": "the threshold at 0 K of dissociative attachment, with the electron on what is lost, in eV", "methods_and_checks": ["A threshold is the least energy that an electron has to bring for the parts at rest, with no barrier or resonance calculated, and a negative one means that the step gives out energy. Single points in PySCF, in a triple-zeta basis with diffuse functions (quadruple zeta for CCSD(T)), on ωB97X-D3(BJ) structures, with a shared spin–orbit shift and, unless the value is vertical, zero-point energy. A member may never have been made. Each ion has the lowest form that any start reached. Other isomers weren't searched for, and may lie lower. Thresholds of attachment aren't checked against measurements."], "members": [{"member": "e⁻ + CFBr → CF + Br⁻", "ωB97M-V": -0.58, "PBE0-D3(BJ)": -0.5, "r²SCAN-D4": -0.48, "B2GP-PLYP-D3(BJ)": -0.66, "CCSD(T)": -0.61}, {"member": "e⁻ + CFBr2 → CFBr + Br⁻", "ωB97M-V": -1.43, "PBE0-D3(BJ)": -1.08, "r²SCAN-D4": -1.13, "B2GP-PLYP-D3(BJ)": -1.27, "CCSD(T)": -1.43}, {"member": "e⁻ + CFBr3 → CFBr2 + Br⁻", "ωB97M-V": -0.75, "PBE0-D3(BJ)": -0.84, "r²SCAN-D4": -0.95, "B2GP-PLYP-D3(BJ)": -0.78, "CCSD(T)": -0.76}], "agreement": {"margin": 0.05, "all methods": {"on_each_member's_sign": {"agree": 3, "disagree": 0}, "on_each_pair's_order": {"agree": 3, "disagree": 0}}, "PBE0-D3(BJ) against ωB97M-V": {"on_each_member's_sign": {"agree": 3, "disagree": 0}, "on_each_pair's_order": {"agree": 3, "disagree": 0}, "mean_difference": 0.113, "mean_absolute_difference_as_percent_of_the_mean_size": 18.8, "mean_absolute_difference_in_changes_between_members_as_percent_of_their_mean_size": 51.8}, "r²SCAN-D4 against ωB97M-V": {"on_each_member's_sign": {"agree": 3, "disagree": 0}, "on_each_pair's_order": {"agree": 3, "disagree": 0}, "mean_difference": 0.0667, "mean_absolute_difference_as_percent_of_the_mean_size": 21.7, "mean_absolute_difference_in_changes_between_members_as_percent_of_their_mean_size": 58.8}, "B2GP-PLYP-D3(BJ) against ωB97M-V": {"on_each_member's_sign": {"agree": 3, "disagree": 0}, "on_each_pair's_order": {"agree": 3, "disagree": 0}, "mean_difference": 0.0167, "mean_absolute_difference_as_percent_of_the_mean_size": 9.8, "mean_absolute_difference_in_changes_between_members_as_percent_of_their_mean_size": 28.2}, "CCSD(T) against ωB97M-V": {"on_each_member's_sign": {"agree": 3, "disagree": 0}, "on_each_pair's_order": {"agree": 3, "disagree": 0}, "mean_difference": -0.0133, "mean_absolute_difference_as_percent_of_the_mean_size": 1.4, "mean_absolute_difference_in_changes_between_members_as_percent_of_their_mean_size": 3.5}}}, {"quantity": "the threshold at 0 K of dissociative ionisation, in eV", "methods_and_checks": ["A threshold is the least energy that an electron has to bring for the parts at rest, with no barrier or resonance calculated, and a negative one means that the step gives out energy. Single points in PySCF, in a triple-zeta basis with diffuse functions (quadruple zeta for CCSD(T)), on ωB97X-D3(BJ) structures, with a shared spin–orbit shift and, unless the value is vertical, zero-point energy. A member may never have been made. Each ion has the lowest form that any start reached. Other isomers weren't searched for, and may lie lower. The check that follows covers only the members that are marked as within it. On 16 measured thresholds of dissociative ionisation (of halomethanes, three hydrides and three carbonyls), ωB97M-V is off by a mean of 0.25 eV (2.1%), which passes the limit of 3% that was set beforehand, as do its trends."], "members": [{"member": "e⁻ + CFBr → CF⁺ + Br + 2 e⁻", "note": "It's within the check.", "ωB97M-V": 11.75, "PBE0-D3(BJ)": 12.15, "r²SCAN-D4": 12.29, "B2GP-PLYP-D3(BJ)": 11.81, "CCSD(T)": 11.72}, {"member": "e⁻ + CFBr2 → CFBr⁺ + Br + 2 e⁻", "ωB97M-V": 11.64, "PBE0-D3(BJ)": 11.82, "r²SCAN-D4": 11.78, "B2GP-PLYP-D3(BJ)": 11.67, "CCSD(T)": 11.7}, {"member": "e⁻ + CFBr3 → CFBr2⁺ + Br + 2 e⁻", "note": "It's within the check.", "ωB97M-V": 10.41, "PBE0-D3(BJ)": 10.46, "r²SCAN-D4": 10.4, "B2GP-PLYP-D3(BJ)": 10.42, "CCSD(T)": 10.51}], "agreement": {"margin": 0.05, "all methods": {"on_each_member's_sign": {"agree": 3, "disagree": 0}, "on_each_pair's_order": {"agree": 2, "disagree": 0, "too_close_to_tell": 1}}, "PBE0-D3(BJ) against ωB97M-V": {"on_each_member's_sign": {"agree": 3, "disagree": 0}, "on_each_pair's_order": {"agree": 3, "disagree": 0}, "mean_difference": 0.21, "mean_absolute_difference_as_percent_of_the_mean_size": 1.9, "mean_absolute_difference_in_changes_between_members_as_percent_of_their_mean_size": 26.1}, "r²SCAN-D4 against ωB97M-V": {"on_each_member's_sign": {"agree": 3, "disagree": 0}, "on_each_pair's_order": {"agree": 3, "disagree": 0}, "mean_difference": 0.223, "mean_absolute_difference_as_percent_of_the_mean_size": 2.0, "mean_absolute_difference_in_changes_between_members_as_percent_of_their_mean_size": 41.0}, "B2GP-PLYP-D3(BJ) against ωB97M-V": {"on_each_member's_sign": {"agree": 3, "disagree": 0}, "on_each_pair's_order": {"agree": 3, "disagree": 0}, "mean_difference": 0.0333, "mean_absolute_difference_as_percent_of_the_mean_size": 0.3, "mean_absolute_difference_in_changes_between_members_as_percent_of_their_mean_size": 3.7}, "CCSD(T) against ωB97M-V": {"on_each_member's_sign": {"agree": 3, "disagree": 0}, "on_each_pair's_order": {"agree": 2, "disagree": 0, "too_close_to_tell": 1}, "mean_difference": 0.0433, "mean_absolute_difference_as_percent_of_the_mean_size": 0.6, "mean_absolute_difference_in_changes_between_members_as_percent_of_their_mean_size": 9.7}}}, {"quantity": "the threshold at 0 K of dissociative attachment, with the electron on what remains, in eV", "methods_and_checks": ["A threshold is the least energy that an electron has to bring for the parts at rest, with no barrier or resonance calculated, and a negative one means that the step gives out energy. Single points in PySCF, in a triple-zeta basis with diffuse functions (quadruple zeta for CCSD(T)), on ωB97X-D3(BJ) structures, with a shared spin–orbit shift and, unless the value is vertical, zero-point energy. A member may never have been made. Each ion has the lowest form that any start reached. Other isomers weren't searched for, and may lie lower. Thresholds of attachment aren't checked against measurements."], "members": [{"member": "e⁻ + CFBr → CF⁻ + Br", "ωB97M-V": 2.2, "PBE0-D3(BJ)": 2.18, "r²SCAN-D4": 2.14, "B2GP-PLYP-D3(BJ)": 2.13, "CCSD(T)": 2.23}, {"member": "e⁻ + CFBr2 → CFBr⁻ + Br", "ωB97M-V": 0.54, "PBE0-D3(BJ)": 0.77, "r²SCAN-D4": 0.7, "B2GP-PLYP-D3(BJ)": 0.61, "CCSD(T)": 0.56}, {"member": "e⁻ + CFBr3 → CFBr2⁻ + Br", "ωB97M-V": 0.14, "PBE0-D3(BJ)": 0.25, "r²SCAN-D4": 0.09, "B2GP-PLYP-D3(BJ)": 0.19, "CCSD(T)": 0.12}], "agreement": {"margin": 0.05, "all methods": {"on_each_member's_sign": {"agree": 3, "disagree": 0}, "on_each_pair's_order": {"agree": 3, "disagree": 0}}, "PBE0-D3(BJ) against ωB97M-V": {"on_each_member's_sign": {"agree": 3, "disagree": 0}, "on_each_pair's_order": {"agree": 3, "disagree": 0}, "mean_difference": 0.107, "mean_absolute_difference_as_percent_of_the_mean_size": 12.5, "mean_absolute_difference_in_changes_between_members_as_percent_of_their_mean_size": 12.1}, "r²SCAN-D4 against ωB97M-V": {"on_each_member's_sign": {"agree": 3, "disagree": 0}, "on_each_pair's_order": {"agree": 3, "disagree": 0}, "mean_difference": 0.0167, "mean_absolute_difference_as_percent_of_the_mean_size": 9.4, "mean_absolute_difference_in_changes_between_members_as_percent_of_their_mean_size": 10.7}, "B2GP-PLYP-D3(BJ) against ωB97M-V": {"on_each_member's_sign": {"agree": 3, "disagree": 0}, "on_each_pair's_order": {"agree": 3, "disagree": 0}, "mean_difference": 0.0167, "mean_absolute_difference_as_percent_of_the_mean_size": 6.6, "mean_absolute_difference_in_changes_between_members_as_percent_of_their_mean_size": 6.8}, "CCSD(T) against ωB97M-V": {"on_each_member's_sign": {"agree": 3, "disagree": 0}, "on_each_pair's_order": {"agree": 3, "disagree": 0}, "mean_difference": 0.01, "mean_absolute_difference_as_percent_of_the_mean_size": 2.4, "mean_absolute_difference_in_changes_between_members_as_percent_of_their_mean_size": 2.4}}}]}